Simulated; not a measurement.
{"formula": "TlSbF6", "space_group": "R-3m", "property": "phonon spectrum", "method": {"name": "harmonic phonons by finite displacements in r²SCAN", "program": "Our DFT code for the forces and phonopy 4.13 for the interpolation, with our own scripts for the force constants and sums", "known_error": "In our tests of r²SCAN, 11 of 136 crystals with a measured structure had an imaginary mode, and in 7 crystals whose lowest mode was at 20i to 73i cm⁻¹, VASP's lay within 9 cm⁻¹ of it."}, "notes": ["The force constants are from frozen waves at 6 distinct wavevectors, on a superlattice that is at least 13 Å across.", "The LO–TO splitting is from Born charges and ε∞ found by perturbation theory in our DFT code with r²SCAN.", "The optical frequencies at Γ are without the shift of the longitudinal modes.", "The zone's boundary is listed only where a wave doubles the cell.", "The dispersion's lines are in the reciprocal axes of the conventional cell, and run from Γ up to the wave that doubles the primitive cell. A point with * is interpolated, which is least sure for the lowest branches, and can make a real mode imaginary. At ζ = 0 the longitudinal modes have their shift for that direction.", "A negative frequency is an imaginary one.", "Wavevectors q are in the reciprocal axes of the conventional cell.", "The vibrations are calculated without spin–orbit coupling, which can shift them with such heavy atoms.", "The remaining notes are on the crystal's structure and ground state.", "A real form can lie above another if it is made at high pressure or temperature. DFT can also misrank two forms, as r²SCAN puts rutile above anatase, and hcp Co above bcc.", "Without spin–orbit coupling, the gap in r²SCAN of a halide of Tl or Pb is typically about 10% too narrow."], "caution": "Some of these results are doubtful; see the notes after them.", "structure": {"cell": {"a": 7.754, "c": 7.717}, "sites": [["Tl", "3a", 0, 0, 0], ["Sb", "3b", 0, 0, 0.5], ["F", "18h", 0.114, 0.886, 0.6451]], "relaxed_in": "r²SCAN", "starting_structure": "a calculated one from the Materials Project"}, "values": {"has_imaginary_modes": true, "most_imaginary_frequency_cm-1": -45, "most_imaginary_at": "Γ", "highest_frequency_cm-1": 674, "optical_frequencies_at_gamma_cm-1": [-45, 44, 44, 56, 69, 69, 176, 176, 185, 254, 254, 266, 267, 273, 273, 555, 555, 625, 628, 628, 630], "highest_longitudinal_frequency_at_gamma_cm-1": 672, "frequencies_at_zone_boundary_cm-1": {"q = (0, 1/2, 1)": [21, 33, 35, 38, 44, 53, 66, 68, 81, 157, 175, 178, 256, 257, 274, 276, 278, 287, 550, 574, 623, 623, 640, 640], "q = (0, 0, 3/2)": [30, 30, 45, 46, 50, 50, 66, 66, 103, 143, 175, 175, 258, 258, 265, 283, 283, 292, 561, 561, 622, 630, 630, 643], "q = (1/2, 0, 1/2)": [30, 35, 37, 41, 48, 49, 60, 61, 67, 169, 181, 182, 252, 259, 266, 268, 276, 302, 550, 553, 623, 629, 631, 674]}, "dispersion_cm-1": {"(ζ, 0, 0)": {"ζ = 0": [-45, 0, 0, 0, 44, 56, 69, 69, 74, 176, 178, 185, 254, 266, 267, 273, 273, 284, 555, 555, 625, 628, 630, 671], "ζ = 3/8*": [11, 20, 30, 39, 40, 51, 58, 67, 68, 173, 177, 178, 252, 264, 269, 274, 277, 286, 552, 557, 624, 627, 635, 664], "ζ = 3/4*": [23, 23, 35, 39, 45, 55, 63, 65, 74, 160, 176, 177, 255, 259, 274, 277, 278, 285, 554, 557, 623, 628, 637, 650], "ζ = 9/8*": [23, 24, 26, 43, 43, 53, 64, 67, 76, 159, 176, 177, 257, 257, 275, 278, 279, 283, 553, 558, 623, 630, 635, 649], "ζ = 3/2": [21, 33, 35, 38, 44, 53, 66, 68, 81, 157, 175, 178, 256, 257, 274, 276, 278, 287, 550, 574, 623, 623, 640, 640]}, "(ζ, ζ, 0)": {"ζ = 0": [-45, 0, 0, 0, 44, 56, 69, 69, 74, 176, 178, 185, 254, 266, 267, 273, 273, 284, 555, 555, 625, 628, 630, 671], "ζ = 1/6*": [-14, 8, 17, 33, 40, 58, 58, 62, 74, 176, 177, 180, 252, 265, 268, 274, 275, 285, 551, 557, 625, 627, 634, 667], "ζ = 1/4*": [11, 23, 36, 41, 45, 50, 58, 59, 73, 171, 176, 179, 252, 264, 270, 274, 277, 286, 549, 561, 624, 626, 636, 661], "ζ = 1/3*": [14, 29, 35, 42, 46, 53, 58, 67, 73, 164, 175, 179, 252, 262, 273, 274, 278, 287, 549, 566, 624, 625, 638, 653], "ζ = 1/2": [21, 33, 35, 38, 44, 53, 66, 68, 81, 157, 175, 178, 256, 257, 274, 276, 278, 287, 550, 574, 623, 623, 640, 640]}, "(0, 0, ζ)": {"ζ = 0": [-45, 0, 0, 0, 44, 44, 69, 69, 82, 176, 176, 185, 254, 254, 266, 273, 273, 309, 555, 555, 625, 628, 628, 672], "ζ = 3/8*": [-27, 18, 18, 37, 48, 48, 66, 66, 70, 179, 179, 182, 254, 254, 263, 275, 275, 307, 552, 552, 625, 632, 632, 668], "ζ = 3/4": [20, 20, 41, 44, 44, 51, 53, 66, 66, 170, 178, 178, 256, 256, 265, 279, 279, 292, 551, 551, 623, 634, 634, 658], "ζ = 9/8*": [24, 24, 28, 45, 45, 53, 66, 66, 86, 154, 175, 175, 258, 258, 272, 281, 282, 282, 557, 557, 622, 631, 631, 647], "ζ = 3/2": [30, 30, 45, 46, 50, 50, 66, 66, 103, 143, 175, 175, 258, 258, 265, 283, 283, 292, 561, 561, 622, 630, 630, 643]}}, "density_of_states": {"bin_width_cm-1": 40, "percent_of_modes": [13, 23, 1, 1, 11, 0, 19, 6, 0, 0, 0, 0, 0, 6, 2, 13, 4], "percent_imaginary": 0.3}, "mean_frequency_cm-1": null, "zero_point_energy_meV_per_atom": null, "vibrational_entropy_J_per_K_mol_atoms": null, "isochoric_heat_capacity_J_per_K_mol_atoms": null}, "ground_state": {"method": "r²SCAN", "program": "our DFT code", "energy_above_hull_meV_per_atom": 6, "magnetic_order": "none"}, "notes_on_the_results": {"notes": ["There are imaginary modes at 1 of the 6 wavevectors that were calculated. The lowest calculated mode is 45i cm⁻¹ at Γ. It has 100% of its kinetic energy on F, and moves the atoms mostly perpendicular to c. F moves furthest. So the crystal would distort at 0 K, unless zero-point motion prevents it. Heat can make such a structure stable, which harmonic phonons can't show.", "The sums over the modes don't count as values, since they need every mode to be real. With every imaginary mode, which is 0.3% of all, taken as a real one of the same size, the sums over the zone give a mean frequency of 260 cm⁻¹, a zero-point energy of 48.3 meV per atom, and at 298 K an entropy of 33.9 and a heat capacity of 20.8 J/(K·mol of atoms). The lowest gap in the spectrum runs from 103 to 143 cm⁻¹.", "The remaining notes are on the crystal's structure and ground state.", "The crystal lies 6 meV per atom above another structure of this formula, one built by analogy with a form of TlAsF₆, in space group R-3."]}, "run_times": {"this_property": ["Our DFT code, r²SCAN single point, 28 runs: from 7 s (8 atoms, 128 k-points) to 32 s (16 atoms, 64 k-points) on 4 vCPUs (AMD EPYC), summing to 10 min.", "Our DFT code, r²SCAN single point, 11 runs (32 atoms, 32 k-points): 9 to 19 s each on 16 vCPUs (AMD EPYC), summing to 2.6 min.", "Our DFT code, r²SCAN DFPT permittivity and Born charges with their ground state (8 atoms, 80 k-points, further k-points of its own for the field's response): 18 s on 4 vCPUs (AMD EPYC).", "phonopy, phonon spectrum and thermal properties from given force constants (8 atoms): 2 s on 4 vCPUs (AMD EPYC).", "phonopy, phonon density of states from given force constants (8 atoms): 2 s on 4 vCPUs (AMD EPYC).", "phonopy, phonon dispersion from given force constants (8 atoms): 2 s on 4 vCPUs (AMD EPYC).", "Together these used 84 vCPU-minutes."]}}